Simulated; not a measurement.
{"formula": "CrSbSe3", "space_group": "Pnma", "property": "relaxed structure and formation energy", "method": {"name": "r²SCAN+rVV10", "program": "dft", "known_error": "On crystals of molecules or chains in our tests, it missed measured formation enthalpies by 0.07 eV per atom and volumes by 3% on average. Its competing phases and elements may have used any of our builds. Put on one zero, their energies agreed within 0.13 meV per atom in nine of ten, but about one magnetic run in fifty ended in another state."}, "notes": ["A learned potential took the relaxation's first steps, and DFT finished it. No distortion of lower symmetry was looked for, except any that an order of spins or orbitals brings, so the crystal may be unstable against one.", "The values with spin–orbit coupling rest on a further run, with no atom moved and the spins started along c. All the others leave it out.", "The hull is built from a list of measured and predicted phases of these elements, in the same method. Most of those were relaxed by a learned potential and then loosely by DFT, which in a few left the potential's cell as it was.", "In our tests the cohesive energies of 22 transition metals missed by 0.4 eV per atom on average, and a compound carries its elements' errors in proportion.", "A label such as Se1 counts that element's sites, in the structure's order.", "Our list of phases has no other structure of this formula, so none was compared.", "Without a U, the gap in r²SCAN+rVV10 of a compound with moments on an open d shell can be several times too narrow.", "r²SCAN+rVV10 can choose the wrong magnetic order, or give one to a crystal that really has none."], "structure": {"cell": {"a": 9.248, "b": 3.802, "c": 13.365}, "sites": [["Cr", "4c", 0.1568, 0.25, 0.0442], ["Sb", "4c", 0.0295, 0.25, 0.6583], ["Se", "4c", 0.1729, 0.25, 0.4837], ["Se", "4c", 0.286, 0.25, 0.2128], ["Se", "4c", 0.4991, 0.25, 0.6076]], "relaxed_in": "r²SCAN+rVV10", "before_relaxation": {"source": "a calculated one from the Materials Project", "space_group": "Pnma", "cell": {"a": 9.328, "b": 3.825, "c": 13.525}, "sites": [["Cr", "4c", 0.1557, 0.25, 0.0439], ["Sb", "4c", 0.031, 0.25, 0.6557], ["Se", "4c", 0.1735, 0.25, 0.4841], ["Se", "4c", 0.2873, 0.25, 0.2105], ["Se", "4c", 0.4983, 0.25, 0.6065]]}}, "values": {"formation_energy_eV_per_atom": -0.586, "energy_above_hull_meV_per_atom": 0, "cohesive_energy_eV_per_atom": 3.52, "band_gap_eV": 0.86, "gap_is_direct": false, "least_direct_gap_eV": 1.13, "density_g_per_cm3": 5.8, "volume_Å3_per_atom": 23.5, "magnetic_order": "ferromagnetic", "kind_of_order_is_decided_in_this_method": true, "net_moment_μB_per_formula_unit": 3.0, "formation_energy_with_spin_orbit_eV_per_atom": -0.581, "band_gap_with_spin_orbit_eV": 0.81, "dimensions_of_bonding": 1, "is_polar": false, "nearest_neighbours_Å": {"Cr–Se": 2.5, "Sb–Se": 2.66}, "neighbours": {"Cr": "6 Se at 2.50 to 2.60 Å [CrSe₆ octahedron, angles 84 to 97°]", "Sb": "6 Se (3 at 2.66 to 2.68 and 3 at 3.14 to 3.27 Å) [2 more Se at 3.88 Å]", "Se1": "2 Cr at 2.60 Å and 3 Sb (1 at 2.68 and 2 at 3.27 Å)", "Se2": "1 Cr at 2.55 Å and 2 Sb at 2.66 Å", "Se3": "3 Cr (1 at 2.50 and 2 at 2.53 Å) and 1 Sb at 3.14 Å"}, "shortest_distances_of_other_pairs_Å": {"Cr–Cr": 3.66, "Cr–Sb": 3.79, "Sb–Sb": 3.8}, "lowest_mixture_of_other_formulas": [{"formula": "Cr2Se3", "space_group": "R-3", "share_of_atoms": 0.5, "formation_energy_eV_per_atom": -0.834, "structure_is_from": "the Materials Project"}, {"formula": "Sb2Se3", "space_group": "Pnma", "share_of_atoms": 0.5, "formation_energy_eV_per_atom": -0.289, "structure_is_from": "the Materials Project"}], "energy_above_that_mixture_meV_per_atom": -24}, "measured": ["The measured band gap is about 0.7 eV, at an unstated temperature, from the activation of conduction, on a polycrystal, taken here to be of the form with space group Pnma (Kong et al., arXiv:1711.06342, 2017).", "The measured magnetic order is ferromagnetic, at 1.8 K, by magnetometry, on a single crystal (Kong et al., arXiv:1711.06342, 2017).", "The measured net moment is 3 μB per formula unit, at 1.8 K, by magnetometry, on a polycrystal (Kong et al., arXiv:1711.06342, 2017).", "The measured Curie temperature is 71 K, from Arrott plots of the magnetisation, on a single crystal (Kong et al., arXiv:1711.06342, 2017).", "A measured gap includes the effects of vibrations and of spin–orbit coupling, which usually narrow it, and an optical one is lower again by the exciton's binding. Where the gap is indirect, a value that isn't said to be direct or indirect may be the lowest direct gap.", "A real order can be non-collinear, or repeat over a longer distance than any of the few arrangements that are calculated.", "A measured moment includes the orbital part, which a calculation without spin–orbit coupling leaves out.", "Measured: band gap 0.7 eV (polycrystal, resistivity against temperature).", "Measured: saturation moment per atom 0.6 μB (polycrystal, saturation magnetisation by VSM at 1.8 K)."], "notes_on_the_results": {"notes": ["Through its 6 Se, Cr shares edges with 4 Cr and 3 Sb, and corners with 5 Sb. Through its 6 Se, Sb shares edges with 3 Cr and 4 Sb, and corners with 5 Cr.", "The strongest bonds, judged by their lengths, form chains, and the shortest contact between those is Sb–Se at 3.14 Å.", "The formation energy is relative to antiferromagnetic bcc Cr, rhombohedral Sb and trigonal Se.", "The relaxed crystal is itself among the listed phases, one from the Materials Project, and the Materials Project or the COD lists a sample in its space group.", "The band gap is indirect, from Γ to the zone-boundary point k = (0, 0.5, 0.5). Both edges of the gap belong to the majority spin. The least direct gap within one spin lies at a point near k = (0, 0, 0.29). Here k is in the reciprocal axes of the conventional cell."]}, "run_times": {"relaxation_and_ground_state": ["r²SCAN+rVV10 single point, 2 runs (20 atoms): 18 s (48 k-points, light settings) and 28 s (20 k-points, spin-polarised) on 4 vCPUs (AMD EPYC).", "r²SCAN+rVV10 single point, 15 runs (spin-polarised): from 11 s (20 atoms, 48 k-points, light settings) to 75 s (80 atoms, 16 k-points, light settings) on 16 vCPUs (AMD EPYC), summing to 5.7 min.", "r²SCAN+rVV10 relaxation, 4 runs (spin-polarised): from 22 s (20 atoms, 80 k-points, 2 steps) to 75 s (40 atoms, 40 k-points, 4 steps) on 16 vCPUs (AMD EPYC), summing to 2.8 min.", "r²SCAN+rVV10 single point with band energies, 3 runs (20 atoms, spin-polarised): from 22 s (36 k-points, bands at 20 k-points) to 54 s (80 k-points, bands at 75 k-points) on 16 vCPUs (AMD EPYC), summing to 1.7 min.", "r²SCAN+rVV10+SOC single point with band energies (20 atoms, 36 k-points, bands at 20 k-points): 6.8 min on 16 vCPUs (AMD EPYC).", "Together these used 4.6 vCPU-hours."]}}